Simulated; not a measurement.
{"formula": "V2Rh3Pt4", "space_group": "C2/m", "property": "relaxed structure and formation energy", "method": {"name": "r²SCAN", "program": "dft", "known_error": "On magnetic metals in our tests, it missed measured formation enthalpies by 0.08 eV per atom and volumes by 2% on average. Its competing phases and elements may have used any of our builds. Put on one zero, their energies agreed within 0.13 meV per atom in nine of ten, but about one magnetic run in fifty ended in another state."}, "notes": ["A learned potential took the relaxation's first steps, and DFT finished it. No distortion of lower symmetry was looked for, except any that an order of spins or orbitals brings, so the crystal may be unstable against one.", "The values with spin–orbit coupling rest on a further run, with no atom moved and the spins started along c. All the others leave it out.", "The hull is built from a list of measured and predicted phases of these elements, in the same method. Most of those were relaxed by a learned potential and then loosely by DFT, which in a few left the potential's cell as it was.", "In our tests the cohesive energies of 22 transition metals missed by 0.4 eV per atom on average, and a compound carries its elements' errors in proportion.", "The states at the Fermi level are averaged over about 0.1 eV.", "A label such as Rh1 counts that element's sites, in the structure's order.", "The formation energy is relative to bcc V, fcc Rh and fcc Pt.", "Our list of phases has no other structure of this formula, so none was compared."], "caution": "Some of these results are doubtful; see the notes after them.", "structure": {"cell": {"a": 8.647, "b": 3.846, "c": 8.137, "beta": 109.01}, "sites": [["V", "4i", 0.3304, 0, 0.7704], ["Rh", "2a", 0, 0, 0], ["Rh", "4i", 0.3288, 0, 0.4487], ["Pt", "4i", 0.0019, 0, 0.6711], ["Pt", "4i", 0.3319, 0, 0.1081]], "relaxed_in": "r²SCAN", "before_relaxation": {"source": "a calculated one from the Alexandria database", "space_group": "C2/m", "cell": {"a": 8.713, "b": 3.871, "c": 8.212, "beta": 108.99}, "sites": [["V", "4i", 0.3304, 0, 0.7703], ["Rh", "2a", 0, 0, 0], ["Rh", "4i", 0.3289, 0, 0.4478], ["Pt", "4i", 0.0018, 0, 0.6723], ["Pt", "4i", 0.3322, 0, 0.1082]]}}, "values": {"formation_energy_eV_per_atom": -0.413, "energy_above_hull_meV_per_atom": 40, "cohesive_energy_eV_per_atom": 5.79, "band_gap_eV": 0.0, "states_at_fermi_level_per_eV_per_atom": 0.95, "unenhanced_sommerfeld_coefficient_mJ_per_K2_per_mol_of_atoms": 2.25, "density_g_per_cm3": 15.46, "volume_Å3_per_atom": 14.21, "magnetic_order": "ferromagnetic", "kind_of_order_is_decided_in_this_method": false, "net_moment_μB_per_formula_unit": 0.85, "formation_energy_with_spin_orbit_eV_per_atom": -0.41, "band_gap_with_spin_orbit_eV": 0.0, "states_at_fermi_level_with_spin_orbit_per_eV_per_atom": 1.03, "dimensions_of_bonding": 3, "is_polar": false, "nearest_neighbours_Å": {"V–Rh": 2.61, "Pt–Pt": 2.68, "Rh–Pt": 2.68}, "neighbours": {"V": "5 Rh (1 at 2.61, 2 at 2.68 and 2 at 2.75 Å) and 7 Pt at 2.69 to 2.76 Å [cuboctahedron]", "Rh1": "8 Pt (2 at 2.68, 2 at 2.71 and 4 at 2.72 Å) and 4 V at 2.75 Å [cuboctahedron]", "Rh2": "3 V (1 at 2.61 and 2 at 2.68 Å), 3 Rh (2 at 2.64 and 1 at 2.80 Å) and 6 Pt (1 at 2.70, 2 at 2.73 and 3 at 2.78 Å) [cuboctahedron]", "Pt1": "6 Rh at 2.68 to 2.78 Å, 3 V (1 at 2.69 and 2 at 2.71 Å) and 3 Pt (2 at 2.70 and 1 at 2.77 Å) [cuboctahedron]", "Pt2": "4 Pt (2 at 2.68 and 2 at 2.70 Å), 4 Rh (1 at 2.71, 2 at 2.72 and 1 at 2.78 Å) and 4 V (1 at 2.74, 2 at 2.75 and 1 at 2.76 Å) [cuboctahedron]"}, "shortest_distances_of_other_pairs_Å": {"V–V": 3.85}, "lowest_mixture_of_other_formulas": [{"formula": "VPt3", "space_group": "Pm-3m", "share_of_atoms": 0.409, "formation_energy_eV_per_atom": -0.524, "structure_is_from": "the Materials Project"}, {"formula": "V2Rh5Pt", "space_group": "Amm2", "share_of_atoms": 0.391, "formation_energy_eV_per_atom": -0.453, "structure_is_from": "OQMD"}, {"formula": "VRh4Pt4", "space_group": "I4/mmm", "share_of_atoms": 0.2, "formation_energy_eV_per_atom": -0.308, "structure_is_from": "our own calculations"}], "energy_above_that_mixture_meV_per_atom": 40}, "notes_on_the_results": {"notes": ["The magnetic order is undecided, since the lowest states are too close to rank with confidence. DFT often gives a metal weak moments that the real one lacks, so this one's may not be real."]}, "run_times": {"relaxation_and_ground_state": ["The learned potential PET-OMat, first guess at the structure, which DFT may not use (9 atoms): 11 s on 4 vCPUs (AMD EPYC).", "r²SCAN single point, 2 runs (9 atoms): 15 s (400 k-points, light settings) and 20 s (72 k-points, spin-polarised) on 4 vCPUs (AMD EPYC).", "r²SCAN single point, 14 runs: from 11 s (9 atoms, 384 k-points, spin-polarised, light settings) to 74 s (36 atoms, 100 k-points, spin-polarised, light settings) on 16 vCPUs (AMD EPYC), summing to 7.2 min.", "r²SCAN relaxation, 4 runs: from 14 s (9 atoms, 300 k-points, 5 steps) to 59 s (18 atoms, 160 k-points, spin-polarised, 5 steps) on 16 vCPUs (AMD EPYC), summing to 2.6 min.", "r²SCAN single point, 6 runs (spin-polarised, light settings): from 92 s (9 atoms, 400 k-points) to 2.4 min (18 atoms, 192 k-points) on 16 vCPUs (AMD EPYC), summing to 12 min.", "r²SCAN relaxation (18 atoms, 150 k-points, spin-polarised, 6 steps): 7.5 min on 16 vCPUs (AMD EPYC).", "r²SCAN single point with band energies (9 atoms, 720 k-points, bands at 482 k-points, spin-polarised): 37 s on 16 vCPUs (AMD EPYC).", "r²SCAN single point with density of states (9 atoms, 144 k-points, 1,152-point k-mesh for the density of states, spin-polarised): 19 s on 16 vCPUs (AMD EPYC).", "r²SCAN+SOC single point with density of states (9 atoms, 144 k-points, 1,152-point k-mesh for the density of states): 68 s on 16 vCPUs (AMD EPYC).", "Together these used 8.4 vCPU-hours."]}}